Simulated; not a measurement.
{"formula": "ScZrMnNi3", "space_group": "R3m", "property": "magnetic moments under pressure", "method": {"name": "r²SCAN, from cells of slightly less and more volume with the shape and atoms relaxed, at 0 K", "program": "dft", "known_error": "In our tests of r²SCAN on three strongly magnetic metals, the net moment's fall with pressure was within 12% of the measured one in two of them, but three times too small in YFe₂, and in 29 crystals whose d ln m/d ln V was 1 or more, another meta-GGA found no magnetic order in half, and typically differed by a factor of two in the rest."}, "notes": ["The remaining notes are on the crystal's structure and ground state.", "r²SCAN can give a metal moments that are too large, or that the real one lacks, and can choose the wrong order."], "structure": {"cell": {"a": 4.979, "c": 11.944}, "sites": [["Sc", "3a", 0, 0, 0], ["Zr", "3a", 0, 0, 0.251], ["Mn", "3a", 0, 0, 0.6263], ["Ni", "9b", 0.1669, 0.8331, 0.4591]], "relaxed_in": "r²SCAN", "starting_structure": "a calculated one from the Materials Project"}, "values": {"log_moment_slope_with_log_volume": 1.08, "hydrostatic_bulk_modulus_GPa": 141}, "ground_state": {"method": "r²SCAN", "program": "dft", "energy_above_hull_meV_per_atom": 17, "magnetic_order": "ferromagnetic"}, "notes_on_the_results": {"notes": ["With 2% less and more volume (steps of 0.02 in ln V), and the shape and atoms relaxed, in the same magnetic order, the pressure changes by +2.95 and −2.70 GPa, which is a bulk modulus of 141 GPa. Each 1% of volume changes a by 0.35% and c by 0.29%.", "The integral of the spin density's size, which is 0.98 μB per atom, changes by −2.17% when squeezed and by +2.15% when stretched, so d ln m/d ln V is 1.08. The net moment changes by −0.067 and +0.073 μB per formula unit."]}, "run_times": {"this_property": ["r²SCAN relaxation in a fixed cell, 5 runs (6 atoms, 10×10×10 k-mesh, spin-polarised): from 13 s to 22 s (both of those: 3 steps) on 16 vCPUs (AMD EPYC), summing to 88 s."]}}